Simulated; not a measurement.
{"formula": "Rh2PtGe4", "space_group": "C2/m", "property": "relaxed structure and formation energy", "method": {"name": "r²SCAN", "program": "dft", "known_error": "On alloys and other crystals with few anions or none in our tests, it missed measured formation enthalpies by 0.05 eV per atom and volumes by 1.5% on average. Its competing phases and elements may have used any of our builds. Put on one zero, their energies agreed within 0.13 meV per atom in nine of ten, but about one magnetic run in fifty ended in another state."}, "notes": ["A learned potential took the relaxation's first steps, and DFT finished it. No distortion of lower symmetry was looked for, except any that an order of spins or orbitals brings, so the crystal may be unstable against one.", "The values with spin–orbit coupling rest on a further run, with no atom moved. All the others leave it out.", "The hull is built from a list of measured and predicted phases of these elements, in the same method. Most of those were relaxed by a learned potential and then loosely by DFT, which in a few left the potential's cell as it was.", "In our tests the cohesive energies of 22 transition metals missed by 0.4 eV per atom on average, and a compound carries its elements' errors in proportion.", "The states at the Fermi level are averaged over about 0.1 eV.", "A label such as Ge1 counts that element's sites, in the structure's order.", "The formation energy is relative to fcc Rh, fcc Pt and diamond Ge.", "Our list of phases has no other structure of this formula, so none was compared."], "structure": {"cell": {"a": 12.332, "b": 3.31, "c": 6.229, "beta": 115.29}, "sites": [["Rh", "4i", 0.2547, 0, 0.3072], ["Pt", "2a", 0, 0, 0], ["Ge", "4i", 0.0927, 0, 0.4614], ["Ge", "4i", 0.35, 0, 0.0285]], "relaxed_in": "r²SCAN", "before_relaxation": {"source": "a calculated one from the Alexandria database", "space_group": "C2/m", "cell": {"a": 12.509, "b": 3.298, "c": 6.314, "beta": 115.47}, "sites": [["Rh", "4i", 0.2547, 0, 0.3076], ["Pt", "2a", 0, 0, 0], ["Ge", "4i", 0.0919, 0, 0.4582], ["Ge", "4i", 0.3508, 0, 0.0331]]}}, "values": {"formation_energy_eV_per_atom": -0.425, "energy_above_hull_meV_per_atom": 65, "cohesive_energy_eV_per_atom": 5.01, "band_gap_eV": 0.0, "states_at_fermi_level_per_eV_per_atom": 0.33, "unenhanced_sommerfeld_coefficient_mJ_per_K2_per_mol_of_atoms": 0.78, "density_g_per_cm3": 9.99, "volume_Å3_per_atom": 16.42, "magnetic_order": "none", "formation_energy_with_spin_orbit_eV_per_atom": -0.415, "band_gap_with_spin_orbit_eV": 0.0, "states_at_fermi_level_with_spin_orbit_per_eV_per_atom": 0.34, "dimensions_of_bonding": 3, "is_polar": false, "nearest_neighbours_Å": {"Rh–Ge": 2.46, "Pt–Ge": 2.54}, "neighbours": {"Rh": "6 Ge at 2.46 to 2.56 Å, 1 Pt at 2.90 Å and 2 Rh at 2.96 Å", "Pt": "6 Ge (4 at 2.54 and 2 at 2.60 Å) and 2 Rh at 2.90 Å", "Ge1": "3 Rh (2 at 2.46 and 1 at 2.56 Å), 1 Ge at 2.53 Å and 1 Pt at 2.60 Å", "Ge2": "3 Rh (1 at 2.48 and 2 at 2.54 Å), 2 Pt at 2.54 Å and 2 Ge at 2.86 Å"}, "shortest_distances_of_other_pairs_Å": {"Pt–Pt": 3.31}, "lowest_mixture_of_other_formulas": [{"formula": "Rh3PtGe4", "space_group": "Pm", "share_of_atoms": 0.571, "formation_energy_eV_per_atom": -0.572, "structure_is_from": "OQMD"}, {"formula": "RhPtGe2", "space_group": "P2_1/m", "share_of_atoms": 0.286, "formation_energy_eV_per_atom": -0.569, "structure_is_from": "OQMD"}, {"formula": "Ge", "share_of_atoms": 0.143}], "energy_above_that_mixture_meV_per_atom": 65}, "notes_on_the_results": {"notes": ["No lower state came from starting with parallel spins."]}, "run_times": {"relaxation_and_ground_state": ["The learned potential PET-MAD, first guess at the structure, which DFT may not use (7 atoms): 12 s on 4 vCPUs (AMD EPYC).", "r²SCAN single point, 4 runs (7 atoms): from 9 s (80 k-points, spin-polarised) to 19 s (288 k-points, spin-polarised, light settings) on 4 vCPUs (AMD EPYC), summing to 60 s.", "r²SCAN single point (7 atoms, 864 k-points): 10 s on 16 vCPUs (AMD EPYC).", "r²SCAN relaxation, 2 runs (7 atoms): 13 s (324 k-points, 8 steps) and 21 s (864 k-points, 5 steps) on 16 vCPUs (AMD EPYC).", "r²SCAN single point with band energies (7 atoms, 432 k-points, bands at 516 k-points): 17 s on 16 vCPUs (AMD EPYC).", "r²SCAN single point with density of states (7 atoms, 225 k-points, 1,800-point k-mesh for the density of states): 11 s on 16 vCPUs (AMD EPYC).", "r²SCAN+SOC single point with density of states (7 atoms, 225 k-points, 1,800-point k-mesh for the density of states): 36 s on 16 vCPUs (AMD EPYC).", "Together these used 34 vCPU-minutes."]}}